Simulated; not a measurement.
{"formula": "Na3FeO3", "space_group": "P2_1/c", "property": "orbital make-up of the electronic states", "method": {"name": "r²SCAN+U (U = 2.5 eV on Fe), with Löwdin's projections of the states", "program": "our DFT code", "known_error": "In our tests on eleven compounds of Cr to Ni, VASP's U, which acts on other orbitals than our DFT code's, gave the d states 1 to 9 points more of the valence edge, in one made the lowest empty state another band's, and moved the d states' centre up by up to 0.4 eV and the anion's p down by up to 0.6 in the five where those were compared, while another choice of orbitals often changes a share by 10 to 60% of itself."}, "notes": ["Our DFT code projects the states on free atoms' orbitals, made orthogonal by Löwdin's method, and our own script averages over energy, so counts and shares are approximate.", "A shell's centre is the mean energy of the middle 80% of its filled states, over all its element's atoms, and its marks are the means around their 10% and 90% points. Its count includes its share of the bonds, so a formally empty shell has one too.", "What a shell has below the lowest energy that is counted, as in the 2s bands of N, O and F, is left out, so its count can be short.", "Energies are from the valence-band top, and states are counted down to −12 eV. A shell may have gaps between its marks, so its centre is a mean and needn't be a level. Weight in a distant band can pull a mark far out, and the centre too.", "The U lowers the filled states of the shell that it acts on and raises the empty ones, so these figures depend on its size.", "The shares of the highest filled and the lowest empty state are means over any states that are degenerate with them. Those within 0.3 eV can differ, since a flatter band nearby can outweigh that state.", "The remaining notes are on the crystal's structure and ground state.", "In our tests on oxides, the gap in r²SCAN with a U missed measured ones by 0.5 eV on average, and was about as often too wide as too narrow.", "r²SCAN+U can choose the wrong magnetic order, or give one to a crystal that really has none."], "caution": "Some of these results are doubtful; see the notes after them.", "values": {"filled_shells": {"Fe 3d": {"electrons_per_atom": 5.8, "centre_eV": -4.67, "lower_mark_eV": -5.9, "upper_mark_eV": -0.9}, "O 2p": {"electrons_per_atom": 5.3, "centre_eV": -1.75, "lower_mark_eV": -4.0, "upper_mark_eV": -0.4}}, "shares_within_0.3_eV_of_the_valence_band_top_percent": {"O 2p": 78, "Fe 3d": 18, "the rest": 4}, "shares_within_0.3_eV_of_the_conduction_band_bottom_percent": {"Fe 3d": 11, "O 2p": 3, "the rest": 85}, "shares_of_the_highest_filled_state_percent": {"O 2p": 81, "Fe 3d": 16, "the rest": 3}, "shares_of_the_lowest_empty_state_percent": {"Fe 3d": 3, "O 2p": 1, "the rest": 95}}, "structure": {"cell": {"a": 5.761, "b": 12.558, "c": 6.152, "beta": 121.88}, "sites": [["Na", "4e", 0.035, 0.0155, 0.2794], ["Na", "4e", 0.0559, 0.2209, 0.694], ["Na", "4e", 0.4292, 0.0955, 0.1413], ["Fe", "4e", 0.4166, 0.6642, 0.7427], ["O", "4e", 0.049, 0.6275, 0.5478], ["O", "4e", 0.3209, 0.0625, 0.6974], ["O", "4e", 0.4686, 0.7297, 0.0458]], "relaxed_in": "r²SCAN+U (U = 2.5 eV on Fe)", "starting_structure": "a measured one from the Crystallography Open Database"}, "ground_state": {"method": "r²SCAN+U", "program": "our DFT code", "energy_above_hull_meV_per_atom": 0, "magnetic_order": "antiferromagnetic"}, "notes_on_the_results": {"notes": ["The rest of the states lies in shells that aren't named, such as most elements' outer s, or in no orbital, as between the atoms. At the conduction-band bottom it is so large that the named shells are a poor description. Most metals' empty p shells aren't projected on, so their neighbours' counts and shares take in part of that weight."]}, "run_times": {"this_property": ["Our DFT code, r²SCAN+U single point with density of states (56 atoms, 36 k-points, 270-point k-mesh for the density of states, spin-polarised): 6.4 min on 16 vCPUs (AMD EPYC)."]}}